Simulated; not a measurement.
{"formula": "La7ReCl12", "space_group": "R-3", "property": "magnetic ground state among collinear orders", "method": {"name": "r²SCAN+rVV10", "program": "dft", "known_error": "On insulators without a U in our tests, it told rightly whether a magnet has a net moment or is an antiferromagnet in 124 of 135, missed measured ordered moments by 0.4 μB on average, and gave an order to 9 of 22 that really have none. Its competing phases and elements may have used any of our builds. Put on one zero, their energies agreed within 0.13 meV per atom in nine of ten, but about one magnetic run in fifty ended in another state."}, "notes": ["The moments are spins alone, and a site's is that within a sphere whose radius is about 0.4 of its atom's shortest bond.", "A label such as La2 counts that element's sites, in the structure's order.", "The values leave out spin–orbit coupling."], "caution": "Some of these results are doubtful; see the notes after them.", "values": {"magnetic_order": "antiferromagnetic", "kind_of_order_is_decided_in_this_method": true, "net_moment_μB_per_formula_unit": 0.0, "site_moments_μB": {"La2": [0.1, -0.1], "Re": [0.06, -0.06]}, "list_of_orders": [{"order": "the ground state's order (spins opposed in all of the La2–Re pairs at 2.81 Å, all of the La2–La2 pairs at 4.58 Å and all at 5.87 Å)", "energy_meV_per_magnetic_atom": -9.7}, {"order": "spins opposed in all of the La2–Re pairs at 2.81 Å, all of the La1–La2 pairs at 4.14 Å, 2/3 of the La2–La2 pairs at 4.58 Å and 2/3 at 5.87 Å", "energy_meV_per_magnetic_atom": -4.9}, {"order": "spins opposed in all of the La2–Re pairs at 2.81 Å, 1/3 of the La2–La2 pairs at 4.58 Å and 1/3 at 5.87 Å", "energy_meV_per_magnetic_atom": -4.9}, {"order": "parallel spins", "energy_meV_per_magnetic_atom": 0}]}, "structure": {"cell": {"a": 15.018, "c": 10.101}, "sites": [["La", "3a", 0, 0, 0], ["La", "18f", 0.0331, 0.1672, 0.3401], ["Re", "3b", 0, 0, 0.5], ["Cl", "18f", 0.0248, 0.5697, 0.1644], ["Cl", "18f", 0.0379, 0.1744, 0.8456]], "relaxed_in": "r²SCAN+rVV10", "starting_structure": "a calculated one from the Alexandria database"}, "ground_state": {"method": "r²SCAN+rVV10", "program": "dft", "energy_above_hull_meV_per_atom": 66}, "notes_on_the_results": {"notes": ["By their coarse meshes of k-points, the list's energies can be several meV off.", "Spins are opposed in all of the La2–Re pairs at 2.81 Å and in none of the La2–La2 pairs at 3.97 Å. The pairs that Cl bridges at over 140° are La–Cl–La at 5.87 Å (169°), all opposed. Each spin is spread over several atoms or lies between them. The spin density's absolute value adds up to 2.56 μB per formula unit, and the moments within atomic spheres, without their signs, to 0.69. The state that counts as parallel spins has a net moment of 2.00 μB per formula unit, though part of that state's own spin density is opposed, so that its absolute value adds up to 2.81.", "This is the lowest state found from 18 collinear starts. The list's distances and energies, per magnetic atom, are from rougher runs with fewer k-points, on the structure relaxed from parallel spins. With the full k-points, and relaxed only where that promised a gain, this state lies 4.0 meV per magnetic atom below parallel spins. Relaxing this order promised next to no gain, so its structure is the one to which the parallel start relaxed. Most of the moment lies outside the spheres of the atoms that count as magnetic, so these energies aren't couplings between those atoms' spins. The list leaves out the starts that lost their opposed spins, or that were compared only on other k-points. On the structure relaxed from parallel spins, this order lies 4.0 meV per magnetic atom below them with the full k-points, and 3.8 below them with a finer mesh. The atoms that count as magnetic here are 6/7 of the La and all of the Re.", "In r²SCAN+rVV10, a gap as narrow as this crystal's is often half the real one, or less."]}}